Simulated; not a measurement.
{"formula": "Ag3In2Ga2", "space_group": "C2/m", "property": "plasma frequency and Fermi velocity", "method": {"name": "r²SCAN", "program": "The DFT code and BoltzTraP2 26.3.1", "known_error": "In our tests on 28 metals, its plasma frequencies missed the measured ones by 13% in the median and were mostly too high, most of all in the magnets Fe and FeSn, at 1.7 and 2.6 times the measured."}, "notes": ["BoltzTraP2 interpolated the bands from 1020 irreducible k-points. The sums over the Fermi surface are at 300 K, without spin–orbit coupling. The plasma frequency is Drude's, unscreened. All electrons are taken to have one mean free path λ, which isn't calculated. Correlations that make electrons heavier are left out."], "values": {"plasma_frequency_eV": 6.09, "rms_fermi_velocity_1e5_m_per_s": 9.98, "resistivity_times_mean_free_path_1e-16_ohm_m2": 14.1, "lowest_plasma_frequency_eV": 5.46, "highest_plasma_frequency_eV": 7.03, "resistivity_times_mean_free_path_along_best_axis_1e-16_ohm_m2": 11.2, "resistivity_times_mean_free_path_along_worst_axis_1e-16_ohm_m2": 16.5}, "structure": {"cell": {"a": 12.663, "b": 4.678, "c": 5.214, "beta": 114.22}, "sites": [["Ag", "2a", 0, 0, 0], ["Ag", "4i", 0.2585, 0, 0.1599], ["In", "4i", 0.3761, 0, 0.7492], ["Ga", "4i", 0.1127, 0, 0.5996]], "relaxed_in": "r²SCAN", "starting_structure": "a calculated one from the Alexandria database"}, "ground_state": {"method": "r²SCAN", "program": "dft", "energy_above_hull_meV_per_atom": 60, "magnetic_order": "none"}, "notes_on_the_results": {"notes": ["The plasma frequency is 7.03 eV along b, 5.65 at 3° from the normal to the ab plane and 5.46 at 3° from a, with a root mean square of 6.09. On their own k-mesh, these sums have 0.29 states per eV and atom at the Fermi level.", "The resistivity times λ is 11.2 × 10⁻¹⁶ Ω m² along b, 16.0 at 17° from the normal to the ab plane and 16.5 at 17° from a, with a harmonic mean of 14.1."]}, "run_times": {"this_property": ["r²SCAN single point with band energies, 5 runs (7 atoms, 320 k-points): from 9 s (bands at 138 k-points) to 16 s (bands at 1,020 k-points) on 16 vCPUs (AMD EPYC), summing to 68 s.", "BoltzTraP2, band interpolation and Boltzmann transport, 3 runs (7 atoms, 4 bands): from 9 s (440 irreducible k-points) to 10 s (138 irreducible k-points) on 4 vCPUs (AMD EPYC), summing to 28 s.", "Together these used 20 vCPU-minutes."]}}